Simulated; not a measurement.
{"formula": "Mn7FeO10Cl3", "space_group": "Fm-3m", "property": "band gap and magnetic moments under pressure", "method": {"name": "r²SCAN+U (U = 1.7 eV on Mn and 2.5 eV on Fe), from cells of slightly less and more volume with the shape and atoms relaxed, at 0 K", "program": "dft", "known_error": "In our tests of r²SCAN on nine mostly stiff crystals without moments, the gap's dE/d ln V was on average 1.0 eV from the measured one and its dE/dP 7 meV per GPa, though a soft crystal's error per GPa can be many times that, and those tests say nothing of a magnet's slopes."}, "notes": ["The remaining notes are on the crystal's structure and ground state.", "In our tests on oxides, the gap in r²SCAN with a U missed measured ones by 0.5 eV on average, and was about as often too wide as too narrow.", "r²SCAN+U can choose the wrong magnetic order, or give one to a crystal that really has none."], "caution": "The crystal's structure or ground state is in some doubt; see the notes after the results.", "values": {"gap_slope_with_pressure_meV_per_GPa": 19.5, "gap_slope_with_log_volume_eV": -2.64, "least_direct_gap_slope_with_log_volume_eV": -2.72, "log_moment_slope_with_log_volume": 0.23, "hydrostatic_bulk_modulus_GPa": 136}, "structure": {"cell": {"a": 13.144}, "sites": [["Mn", "4a", 0, 0, 0], ["Mn", "4b", 0.5, 0.5, 0.5], ["Mn", "48h", 0, 0.1761, 0.1761], ["Fe", "8c", 0.25, 0.25, 0.25], ["O", "32f", 0.1006, 0.1006, 0.1006], ["O", "48g", 0.0955, 0.25, 0.25], ["Cl", "24e", 0.3037, 0, 0]], "relaxed_in": "r²SCAN+U (U = 1.7 eV on Mn and 2.5 eV on Fe)", "starting_structure": "a calculated one from the Materials Project"}, "ground_state": {"method": "r²SCAN+U", "program": "dft", "energy_above_hull_meV_per_atom": 0, "band_gap_eV": 1.6, "magnetic_order": "ferrimagnetic", "kind_of_order_is_decided_in_this_method": false}, "notes_on_the_results": {"notes": ["With 2% less and more volume (steps of 0.02 in ln V), and the shape and atoms relaxed, in the same magnetic order, the pressure changes by +2.84 and −2.59 GPa, which is a bulk modulus of 136 GPa.", "The r²SCAN+U gap changes by +54 meV when squeezed and by −52 meV when stretched, so dE/d ln V is −2.64 eV and dE/dP is 19.5 meV per GPa.", "The least direct gap changes by +55 meV when squeezed and by −54 meV when stretched, so its dE/d ln V is −2.72 eV and its dE/dP is 20.1 meV per GPa.", "The integral of the spin density's size, which is 1.61 μB per atom, changes by −0.45% when squeezed and by +0.45% when stretched, so d ln m/d ln V is 0.23. The net moment doesn't change.", "The remaining notes are on the crystal's structure and ground state.", "The magnetic order is undecided, since the lowest states are too close to rank with confidence.", "The gap depends on the order: in r²SCAN+U and on the same k-points, another state, with opposed spins and no net moment, has a gap that is 0.23 eV wider."]}, "run_times": {"this_property": ["r²SCAN+U relaxation in a fixed cell, 3 runs (42 atoms, 4×4×4 k-mesh, spin-polarised): from 25 s (2 steps) to 48 s (4 steps) on 16 vCPUs (AMD EPYC), summing to 1.9 min.", "r²SCAN+U single point with band energies, 3 runs (42 atoms, 4×4×4 k-mesh, spin-polarised): from 14 s (bands at 8 k-points) to 37 s (bands at 16 k-points) on 16 vCPUs (AMD EPYC), summing to 78 s.", "Together these used 51 vCPU-minutes."]}}